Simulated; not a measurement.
{"formula": "Ba2TiS4", "space_group": "Pnma", "property": "point defect", "of": {"defect": "Nb on Ti's site"}, "method": {"name": "DD-RSH-CAM supercell at one k-point, with the atoms held where r²SCAN+rVV10 left them after a search in PBEsol, and corrected for its size", "program": "VASP 6.6.1, with our DFT code for the band gap and the permittivities, and pydefect 0.10.1 for the correction", "known_error": "Seventeen donors' levels were 0.19 eV from measured ones on average, but the six deeper than 0.1 eV were 0.4 off and the worst 1.7."}, "notes": ["Charges from +1 to −1 were calculated, in a supercell of 56 atoms whose images lie 11.4 Å apart. There, at one mean-value k-point, away from Γ, VASP relaxed eleven defect structures with PBEsol, and then, with r²SCAN+rVV10, the best at each charge that the defect held. A relaxation stops, often at its first step in the second functional, once it is predicted to gain under 4 meV more in the first or 8 meV in the second, and that gain is counted. One that runs out of steps may have up to 50 meV left. The size correction (after Kumagai and Oba) uses a static permittivity of 12 to 20 by axis.", "VASP then ran DD-RSH-CAM on four of the defect's structures and on the perfect cell, with the atoms held. Those are the states that were stable in r²SCAN or might become so, with any other spin that lay lowest in PBEsol but that neither of the two could hold, and the hybrid hasn't tested any other charge. The valence-band top is the perfect cell's highest level, moved by r²SCAN's step from its k-point to the true top, and the gap of 3.6 eV is DD-RSH-CAM's by our DFT code. DD-RSH-CAM's share of exact exchange falls from 100% at short range to 19% at long range, which is the inverse of the crystal's electronic permittivity, and is half way between at 0.4 Å. Where a band edge is made of d levels whose shell isn't full, DD-RSH-CAM's gap can be far too wide: by 1 to 3 eV in the monoxides from MnO to NiO (Liu et al., 2020, J. Phys.: Condens. Matter 32, 015502). In our tests it is 0.7 eV too wide in TiO₂, whose shell is empty, and in LiCoO₂, whose cobalt has no moment, it is 6.5 eV where HSE06 gives 4.2.", "Where Nb has a partly filled d or f shell, its levels are less sure, since its structures and spins come from semilocal functionals, and a hybrid too can misplace such a shell.", "Each charge's spin was chosen at a k-point that splits degenerate levels, and in PBEsol unless another came close there, so a higher one may be the true one. Only the nearest neighbours are listed, so longer bonds may be left out.", "The remaining notes are on the crystal's structure and ground state.", "The gap in r²SCAN+rVV10 is typically 20 to 30% too narrow, by our tests."], "caution": "Some of these results are doubtful; see the notes after them.", "structure": {"cell": {"a": 9.083, "b": 6.815, "c": 12.329}, "sites": [["Ba", "4c", 0.0246, 0.25, 0.1734], ["Ba", "4c", 0.367, 0.25, 0.9168], ["Ti", "4c", 0.2721, 0.25, 0.5737], ["S", "4c", 0.0187, 0.25, 0.9067], ["S", "4c", 0.1927, 0.25, 0.4009], ["S", "8d", 0.1672, 0.5096, 0.6503]], "relaxed_in": "r²SCAN+rVV10", "starting_structure": "a measured one from the Crystallography Open Database"}, "values": {"host_band_gap_eV": 3.58, "stable_charges": [1, 0, -1], "further_charges_may_be_stable": true, "transition_levels": [{"charges": "+1/0", "above_valence_band_eV": 2.63, "below_conduction_band_eV": 0.95}, {"charges": "0/-1", "above_valence_band_eV": 3.29, "below_conduction_band_eV": 0.29}]}, "ground_state": {"method": "r²SCAN+rVV10", "program": "our DFT code", "energy_above_hull_meV_per_atom": 0, "magnetic_order": "none"}, "notes_on_the_results": {"notes": ["As the Fermi level rises through the gap, the defect's charge goes from +1 to 0, then −1. (+1/0) lies 2.63 eV above the valence-band top and 0.95 eV below the conduction-band bottom. (0/−1) lies 3.29 eV above the valence-band top and 0.29 eV below the conduction-band bottom.", "Counting from the valence-band top, the study from r²SCAN+rVV10's energies, in HSE06's gap of 3.0 eV, has (+1/0) at 2.23 eV. That puts (+1/0) 0.73 eV below HSE06's conduction-band bottom. That study's energy at a charge of 0 isn't plain r²SCAN's, whose self-interaction tends to spread a carrier. The trapped electron's energy is taken from its orbital, as calculated in the same structure without that carrier.", "At a charge of +1, it has 4 S at 2.25 to 2.28 Å, where Ti had 4 S at 2.22 to 2.25 Å. At a charge of 0, with one unpaired electron and 93% of the atoms' spin on one Nb, it has 4 S at 2.30 to 2.32 Å, where Ti had 4 S at 2.22 to 2.25 Å. At a charge of −1, with two unpaired electrons and 89% of the atoms' spin on one Nb, it has 4 S at 2.32 to 2.37 Å, where Ti had 4 S at 2.22 to 2.25 Å.", "At a charge of −1, DD-RSH-CAM leaves a force of 0.7 eV/Å, net of any in the perfect cell, on an atom, so that state might gain up to some tenths of an eV by relaxing. With self-interaction taken out, the study in r²SCAN traps an electron 0.73 eV from the conduction-band bottom, at a charge of 0. Methods can differ by half an eV or more on such a carrier, even on one structure.", "No starting structure put a second electron into the first one's distortion, so a state with two may lie lower than any here, which would deepen its level or add one.", "The remaining notes are on the crystal's structure and ground state.", "Learned potentials relaxed some other structures of this formula and put them higher, and DFT didn't calculate them, so one may still be lower."]}, "run_times": {"this_property": ["Our DFT code, r²SCAN DFPT permittivity and Born charges with their ground state (28 atoms, 24 k-points, further k-points of its own for the field's response): 65 s on 16 vCPUs (AMD EPYC).", "Our DFT code, RPA@r²SCAN dielectric matrix at one q-point with its ground state (28 atoms, 2 k-points, 3,183 empty bands, 100 eV screening cutoff): 4.8 min on 16 vCPUs (AMD EPYC).", "Our DFT code, DD-RSH-CAM single point (28 atoms, 18 k-points): 3.8 min on 32 vCPUs (AMD EPYC).", "Our DFT code, DD-RSH-CAM's screened stand-in single point with band energies (28 atoms, 18 k-points, bands at 1 k-point): 4.7 min on 32 vCPUs (AMD EPYC).", "Our DFT code, r²SCAN single point (28 atoms, 18 k-points): 20 s on 4 vCPUs (AMD EPYC).", "Our DFT code, r²SCAN single point (28 atoms, 48 k-points): 13 s on 16 vCPUs (AMD EPYC).", "Our DFT code, r²SCAN single point with band energies, 2 runs (28 atoms, 18 k-points): 13 s (bands at 19 k-points) and 23 s (bands at 44 k-points) on 16 vCPUs (AMD EPYC).", "Our DFT code, HSE06 single point with band energies (28 atoms, 18 k-points, bands at 1 k-point): 3.7 min on 32 vCPUs (AMD EPYC).", "Our DFT code, r²SCAN single point with band energies (28 atoms, 32 k-points, bands at 4 k-points): 14 s on 16 vCPUs (AMD EPYC).", "Our DFT code, r²SCAN DFPT Γ-point phonons, permittivity and Born charges with their ground state (28 atoms, 24 k-points, further k-points of its own for the field's response): 1.8 min on 16 vCPUs (AMD EPYC).", "pydefect, finite-size charge corrections, 19 runs: 2 to 4 s each on 4 vCPUs, summing to 44 s.", "Its runs, timed or not, include those on the perfect crystal, and the semilocal search for the defect's structures."]}}